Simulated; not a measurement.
{"formula": "K3Tl2US6", "space_group": "P-1", "property": "altermagnetism and spin splitting", "method": {"name": "r²SCAN+rVV10", "program": "dft", "known_error": "Its classing of a given order agreed with a second analysis for all 137 antiferromagnets in our tests, so it is as sure as the calculated order and structure."}, "notes": ["These values belong to the calculated collinear order, which may well not be the real one, and another order would have others.", "The values leave out spin–orbit coupling.", "The remaining notes are on the crystal's structure and ground state.", "A partly filled 5f shell has several states in r²SCAN, and a calculation can end in one that is up to 0.1 eV per atom above the lowest, with another gap and another ranking of the magnetic orders. An order of the 5f electrons can distort a crystal far more here than it really does: in our tests it strained a cubic one by 3.5%.", "The moments on uranium are the spins alone, without the orbital moment, which opposes the spin and is usually as large or larger. The real moments on uranium, and their order, may be quite different, or they may vanish.", "r²SCAN puts the filled 5f levels of uranium too high and the empty ones too low, so the real gap may be much wider than r²SCAN's.", "r²SCAN+rVV10 can choose the wrong magnetic order, or give one to a crystal that really has none."], "caution": "The crystal's structure or ground state is in some doubt; see the notes after the results.", "values": {"is_altermagnet": false, "largest_spin_moment_within_a_sphere_μB": 0.64}, "structure": {"cell": {"a": 7.243, "b": 7.46, "c": 12.74, "alpha": 73.49, "beta": 89.88, "gamma": 81.18}, "sites": [["K", "1a", 0, 0, 0], ["K", "1f", 0.5, 0, 0.5], ["K", "2i", 0.0119, 0.9926, 0.6546], ["K", "2i", 0.4706, 0.9873, 0.8355], ["Tl", "2i", 0.2438, 0.4969, 0.9219], ["Tl", "2i", 0.2519, 0.4928, 0.5858], ["U", "2i", 0.255, 0.5106, 0.2583], ["S", "2i", 0.0773, 0.2853, 0.7739], ["S", "2i", 0.1341, 0.3014, 0.4432], ["S", "2i", 0.1572, 0.2896, 0.1588], ["S", "2i", 0.3601, 0.7192, 0.0804], ["S", "2i", 0.3719, 0.7166, 0.3729], ["S", "2i", 0.411, 0.6964, 0.7036]], "relaxed_in": "r²SCAN+rVV10", "starting_structure": "a calculated one from the Alexandria database"}, "ground_state": {"method": "r²SCAN+rVV10", "program": "dft", "energy_above_hull_meV_per_atom": 50, "magnetic_order": "antiferromagnetic", "kind_of_order_is_decided_in_this_method": false}, "notes_on_the_results": {"notes": ["In the calculated order, spins are parallel out to 7.24 Å, and opposed in all of the U–U pairs at 7.46 Å and in all at 7.50 Å. The real crystal's pattern can be another.", "It isn't an altermagnet, since a translation takes one spin's atoms to the other's, which makes the two spins' bands the same at every k-point. None of the orders that were searched is one.", "The remaining notes are on the crystal's structure and ground state.", "The crystal's relaxation began in space group C2/m with 12 atoms in the primitive cell, and didn't keep that symmetry.", "Against the structure on which the magnetic orders were first compared, the lowest one's relaxation shifts atoms by up to 0.26 Å.", "The ground state's band edges weren't searched for again with spin–orbit coupling, so its gap with that may be too wide."]}}